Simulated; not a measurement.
{"series": "dissociative adsorption, as the reaction changes (crystal: InAs; face: (001)-β2(2×4); cover of the other sites: none; at a threefold atom at the trench's edge and the dimer atom that it bears (bare In and bare As))", "what_changes": "the reaction", "about": "These values are gathered from the members' own records, and the series may have further members that aren't given here. A pair of members is compared in the methods that have both. The methods disagree on it if two put it in opposite orders, each by more than any stated margin, and it's otherwise too close to tell if one is within that margin. Signs are counted likewise. A percentage is null where the mean size is within the margin. Agreement between methods doesn't show that they're right.", "quantities": [{"quantity": "the barrier from the lowest earlier minimum on the surface to the saddle, in eV"}, {"quantity": "the largest rise on the whole way from the reactants to the products, any desorption included, in eV"}, {"quantity": "the saddle's energy from the gas, in eV"}, {"quantity": "the adsorption energy, in eV", "methods_and_checks": ["Plane-wave PAW DFT on slabs in the DFT code, with no zero-point terms. A learned potential proposed the structures, r²SCAN+rVV10 converged them, and any other method is a single point on those. This sort of step missed our check against measurements. Against 3 measured activation energies of hydrides' and HCl's sticking on Si(001) and Ge(001), with zero-point terms added and the lowest of our mechanisms for each, r²SCAN+rVV10 was off by 0.33 eV on average (98% of their mean size), and too low in each. On the same structures the error was 0.26 eV (77%) in HSE06-D3(BJ), 0.21 eV (62%) in rev-vdW-DF2, 0.19 eV (57%) in RPBE. An apparent activation energy of sticking is only a rough measure of the saddle's energy from the gas. RPBE has no dispersion term, so can put a state that dispersion binds, as it does a large adsorbed molecule, far too high. The methods' agreement is therefore also counted without it."], "members": [{"member": "Al(CH₃)₃(g) → Al(CH₃)₂* + CH₃*", "note": "In its lowest product a fragment is also bonded to a further atom of the surface, and other members may have missed such a form.", "r²SCAN+rVV10": -1.01, "HSE06-D3(BJ)": -1.14, "rev-vdW-DF2": -0.72, "RPBE": 0.02}, {"member": "AsH₂C(CH₃)₃(g) → AsHC(CH₃)₃* + H*", "r²SCAN+rVV10": -1.02, "HSE06-D3(BJ)": -1.28, "rev-vdW-DF2": -0.82, "RPBE": -0.02}, {"member": "AsH₃(g) → AsH₂* + H*", "r²SCAN+rVV10": -0.57, "HSE06-D3(BJ)": -0.75, "rev-vdW-DF2": -0.44, "RPBE": 0.02}, {"member": "CBr₄(g) → CBr₃* + Br*", "r²SCAN+rVV10": -0.83, "HSE06-D3(BJ)": -1.02, "rev-vdW-DF2": -0.73, "RPBE": 0.11}, {"member": "CCl₄(g) → CCl₃* + Cl*", "note": "Its own record lists a doubt.", "r²SCAN+rVV10": -0.52, "HSE06-D3(BJ)": -0.64, "rev-vdW-DF2": -0.44, "RPBE": 0.26}, {"member": "Ga(CH₃)₃(g) → Ga(CH₃)₂* + CH₃*", "r²SCAN+rVV10": -0.83, "HSE06-D3(BJ)": -0.92, "rev-vdW-DF2": -0.56, "RPBE": 0.25}, {"member": "Ga(C₂H₅)₃(g) → Ga(C₂H₅)₂* + C₂H₅*", "note": "In its lowest product a fragment is also bonded to a further atom of the surface, and other members may have missed such a form.", "r²SCAN+rVV10": -1.05, "HSE06-D3(BJ)": -1.19, "rev-vdW-DF2": -0.76, "RPBE": 0.39}, {"member": "GaCl₃(g) → GaCl₂* + Cl*", "note": "Its own record lists a doubt.", "r²SCAN+rVV10": -1.76, "HSE06-D3(BJ)": -1.93, "rev-vdW-DF2": -1.49, "RPBE": -0.75}, {"member": "H₂O(g) → OH* + H*", "r²SCAN+rVV10": -0.83, "HSE06-D3(BJ)": -0.77, "rev-vdW-DF2": -0.62, "RPBE": -0.28}, {"member": "H₂S(g) → SH* + H*", "r²SCAN+rVV10": -0.66, "HSE06-D3(BJ)": -0.75, "rev-vdW-DF2": -0.56, "RPBE": -0.15}, {"member": "In(CH₃)₃(g) → In(CH₃)₂* + CH₃*", "note": "In its lowest product a fragment is also bonded to a further atom of the surface, and other members may have missed such a form.", "r²SCAN+rVV10": -0.8, "HSE06-D3(BJ)": -0.95, "rev-vdW-DF2": -0.64, "RPBE": 0.14}, {"member": "PH₂C(CH₃)₃(g) → PHC(CH₃)₃* + H*", "r²SCAN+rVV10": -1.16, "HSE06-D3(BJ)": -1.37, "rev-vdW-DF2": -0.96, "RPBE": -0.19}, {"member": "PH₃(g) → PH₂* + H*", "r²SCAN+rVV10": -0.67, "HSE06-D3(BJ)": -0.8, "rev-vdW-DF2": -0.53, "RPBE": -0.09}, {"member": "Sb(CH₃)₃(g) → Sb(CH₃)₂* + CH₃*", "note": "Its own record lists a doubt. Its reaction energy is for the product in which Sb(CH₃)₂ goes to the In atom and CH₃ to the As atom, and its other values are for a path on which Sb(CH₃)₂ goes to the As atom and CH₃ to the In atom.", "r²SCAN+rVV10": -1.07, "HSE06-D3(BJ)": -1.39, "rev-vdW-DF2": -0.87, "RPBE": -0.16}, {"member": "SiH₄(g) → SiH₃* + H*", "r²SCAN+rVV10": -0.36, "HSE06-D3(BJ)": -0.5, "rev-vdW-DF2": -0.29, "RPBE": 0.21}, {"member": "Si₂H₆(g) → SiH₃* + SiH₃*", "r²SCAN+rVV10": -0.57, "HSE06-D3(BJ)": -0.8, "rev-vdW-DF2": -0.46, "RPBE": 0.33}, {"member": "Zn(CH₃)₂(g) → ZnCH₃* + CH₃*", "r²SCAN+rVV10": -0.86, "HSE06-D3(BJ)": -0.96, "rev-vdW-DF2": -0.56, "RPBE": 0.34}, {"member": "Zn(C₂H₅)₂(g) → ZnC₂H₅* + C₂H₅*", "r²SCAN+rVV10": -1.09, "HSE06-D3(BJ)": -1.25, "rev-vdW-DF2": -0.79, "RPBE": 0.34}], "agreement": {"margin": 0.03, "all methods but RPBE": {"on_each_member's_sign": {"agree": 18, "disagree": 0}, "on_each_pair's_order": {"agree": 119, "disagree": 4, "too_close_to_tell": 30}}, "all methods": {"on_each_member's_sign": {"agree": 6, "disagree": 9, "too_close_to_tell": 3}, "on_each_pair's_order": {"agree": 71, "disagree": 58, "too_close_to_tell": 24}}, "HSE06-D3(BJ) against r²SCAN+rVV10": {"on_each_member's_sign": {"agree": 18, "disagree": 0}, "on_each_pair's_order": {"agree": 128, "disagree": 1, "too_close_to_tell": 24}, "mean_difference": -0.153, "mean_absolute_difference_as_percent_of_the_mean_size": 18.3, "mean_absolute_difference_in_changes_between_members_as_percent_of_their_mean_size": 25.2}, "rev-vdW-DF2 against r²SCAN+rVV10": {"on_each_member's_sign": {"agree": 18, "disagree": 0}, "on_each_pair's_order": {"agree": 127, "disagree": 1, "too_close_to_tell": 25}, "mean_difference": 0.19, "mean_absolute_difference_as_percent_of_the_mean_size": 21.8, "mean_absolute_difference_in_changes_between_members_as_percent_of_their_mean_size": 27.8}, "RPBE against r²SCAN+rVV10": {"on_each_member's_sign": {"agree": 6, "disagree": 9, "too_close_to_tell": 3}, "on_each_pair's_order": {"agree": 81, "disagree": 50, "too_close_to_tell": 22}, "mean_difference": 0.913, "mean_absolute_difference_as_percent_of_the_mean_size": 104.9, "mean_absolute_difference_in_changes_between_members_as_percent_of_their_mean_size": 92.8}}}, {"quantity": "the reaction energy, in eV", "methods_and_checks": ["Plane-wave PAW DFT on slabs in the DFT code, with no zero-point terms. A learned potential proposed the structures, r²SCAN+rVV10 converged them, and any other method is a single point on those. This sort of step missed our check against measurements. Against 3 measured activation energies of hydrides' and HCl's sticking on Si(001) and Ge(001), with zero-point terms added and the lowest of our mechanisms for each, r²SCAN+rVV10 was off by 0.33 eV on average (98% of their mean size), and too low in each. On the same structures the error was 0.26 eV (77%) in HSE06-D3(BJ), 0.21 eV (62%) in rev-vdW-DF2, 0.19 eV (57%) in RPBE. An apparent activation energy of sticking is only a rough measure of the saddle's energy from the gas. RPBE has no dispersion term, so can put a state that dispersion binds, as it does a large adsorbed molecule, far too high. The methods' agreement is therefore also counted without it."], "members": [{"member": "Al(CH₃)₃(g) → Al(CH₃)₂* + CH₃*", "note": "In its lowest product a fragment is also bonded to a further atom of the surface, and other members may have missed such a form.", "r²SCAN+rVV10": -1.2, "HSE06-D3(BJ)": -1.43, "rev-vdW-DF2": -0.92, "RPBE": -0.21}, {"member": "AsH₂C(CH₃)₃(g) → AsHC(CH₃)₃* + H*", "r²SCAN+rVV10": -0.92, "HSE06-D3(BJ)": -1.19, "rev-vdW-DF2": -0.72, "RPBE": 0.13}, {"member": "AsH₃(g) → AsH₂* + H*", "r²SCAN+rVV10": -0.85, "HSE06-D3(BJ)": -1.05, "rev-vdW-DF2": -0.66, "RPBE": -0.24}, {"member": "CBr₄(g) → CBr₃* + Br*", "r²SCAN+rVV10": -2.54, "HSE06-D3(BJ)": -2.82, "rev-vdW-DF2": -2.2, "RPBE": -1.25}, {"member": "CCl₄(g) → CCl₃* + Cl*", "note": "Its own record lists a doubt.", "r²SCAN+rVV10": -2.18, "HSE06-D3(BJ)": -2.35, "rev-vdW-DF2": -1.89, "RPBE": -1.12}, {"member": "Ga(CH₃)₃(g) → Ga(CH₃)₂* + CH₃*", "r²SCAN+rVV10": -1.18, "HSE06-D3(BJ)": -1.38, "rev-vdW-DF2": -0.92, "RPBE": -0.15}, {"member": "Ga(C₂H₅)₃(g) → Ga(C₂H₅)₂* + C₂H₅*", "note": "In its lowest product a fragment is also bonded to a further atom of the surface, and other members may have missed such a form.", "r²SCAN+rVV10": -1.48, "HSE06-D3(BJ)": -1.72, "rev-vdW-DF2": -1.2, "RPBE": -0.14}, {"member": "GaCl₃(g) → GaCl₂* + Cl*", "note": "Its own record lists a doubt.", "r²SCAN+rVV10": -1.34, "HSE06-D3(BJ)": -1.58, "rev-vdW-DF2": -1.15, "RPBE": -0.51}, {"member": "H₂O(g) → OH* + H*", "r²SCAN+rVV10": -0.2, "HSE06-D3(BJ)": -0.14, "rev-vdW-DF2": 0.0, "RPBE": 0.24}, {"member": "H₂S(g) → SH* + H*", "r²SCAN+rVV10": -0.91, "HSE06-D3(BJ)": -1.02, "rev-vdW-DF2": -0.69, "RPBE": -0.33}, {"member": "In(CH₃)₃(g) → In(CH₃)₂* + CH₃*", "note": "In its lowest product a fragment is also bonded to a further atom of the surface, and other members may have missed such a form.", "r²SCAN+rVV10": -1.6, "HSE06-D3(BJ)": -1.78, "rev-vdW-DF2": -1.28, "RPBE": -0.44}, {"member": "PH₂C(CH₃)₃(g) → PHC(CH₃)₃* + H*", "r²SCAN+rVV10": -0.68, "HSE06-D3(BJ)": -0.91, "rev-vdW-DF2": -0.47, "RPBE": 0.36}, {"member": "PH₃(g) → PH₂* + H*", "r²SCAN+rVV10": -0.6, "HSE06-D3(BJ)": -0.76, "rev-vdW-DF2": -0.41, "RPBE": -0.05}, {"member": "Sb(CH₃)₃(g) → Sb(CH₃)₂* + CH₃*", "note": "Its own record lists a doubt. Its reaction energy is for the product in which Sb(CH₃)₂ goes to the In atom and CH₃ to the As atom, and its other values are for a path on which Sb(CH₃)₂ goes to the As atom and CH₃ to the In atom.", "r²SCAN+rVV10": -1.14, "HSE06-D3(BJ)": -1.5, "rev-vdW-DF2": -0.94, "RPBE": -0.15}, {"member": "SiH₄(g) → SiH₃* + H*", "r²SCAN+rVV10": -0.44, "HSE06-D3(BJ)": -0.61, "rev-vdW-DF2": -0.24, "RPBE": 0.09}, {"member": "Si₂H₆(g) → SiH₃* + SiH₃*", "r²SCAN+rVV10": -0.95, "HSE06-D3(BJ)": -1.22, "rev-vdW-DF2": -0.77, "RPBE": -0.21}, {"member": "Zn(CH₃)₂(g) → ZnCH₃* + CH₃*", "r²SCAN+rVV10": -0.99, "HSE06-D3(BJ)": -1.17, "rev-vdW-DF2": -0.75, "RPBE": -0.34}, {"member": "Zn(C₂H₅)₂(g) → ZnC₂H₅* + C₂H₅*", "r²SCAN+rVV10": -1.21, "HSE06-D3(BJ)": -1.42, "rev-vdW-DF2": -0.96, "RPBE": -0.39}], "agreement": {"margin": 0.03, "all methods but RPBE": {"on_each_member's_sign": {"agree": 17, "disagree": 0, "too_close_to_tell": 1}, "on_each_pair's_order": {"agree": 142, "disagree": 4, "too_close_to_tell": 7}}, "all methods": {"on_each_member's_sign": {"agree": 14, "disagree": 4}, "on_each_pair's_order": {"agree": 111, "disagree": 30, "too_close_to_tell": 12}}, "HSE06-D3(BJ) against r²SCAN+rVV10": {"on_each_member's_sign": {"agree": 18, "disagree": 0}, "on_each_pair's_order": {"agree": 142, "disagree": 4, "too_close_to_tell": 7}, "mean_difference": -0.202, "mean_absolute_difference_as_percent_of_the_mean_size": 18.4, "mean_absolute_difference_in_changes_between_members_as_percent_of_their_mean_size": 14.1}, "rev-vdW-DF2 against r²SCAN+rVV10": {"on_each_member's_sign": {"agree": 17, "disagree": 0, "too_close_to_tell": 1}, "on_each_pair's_order": {"agree": 142, "disagree": 0, "too_close_to_tell": 11}, "mean_difference": 0.236, "mean_absolute_difference_as_percent_of_the_mean_size": 20.8, "mean_absolute_difference_in_changes_between_members_as_percent_of_their_mean_size": 8.8}, "RPBE against r²SCAN+rVV10": {"on_each_member's_sign": {"agree": 14, "disagree": 4}, "on_each_pair's_order": {"agree": 116, "disagree": 25, "too_close_to_tell": 12}, "mean_difference": 0.872, "mean_absolute_difference_as_percent_of_the_mean_size": 76.9, "mean_absolute_difference_in_changes_between_members_as_percent_of_their_mean_size": 50.5}}}]}